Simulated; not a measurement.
{"formula": "AgAlO2", "space_group": "R-3m", "property": "point defect", "of": {"defect": "Sm on Ag's site"}, "method": {"name": "r²SCAN supercell at one k-point, searched from several starting structures in PBEsol, corrected for its size, and set against HSE06's band edges, with the 4f electrons of Sm held in the core, as many as Sm³⁺ has", "program": "VASP 6.6.1, with our DFT code for the band edges and the permittivity, and pydefect 0.10.1 for the correction", "known_error": "This sort of defect wasn't checked systematically, but donors' levels deeper than 0.1 eV were 0.4 eV from measured ones on average, and anion vacancies' 0.6 eV; any level at which the 4f shell of Sm gains or loses an electron is missing, and so is any charge that needs one; formation energies were 0.5 eV off for Schottky and Frenkel pairs, nearly all in halides, and a like calculation of neutral oxygen vacancies was 0.8 eV off."}, "notes": ["Charges from +2 to 0 were calculated, in a supercell of 72 atoms whose images lie 9.5 Å apart. There, at one mean-value k-point, away from Γ, VASP relaxed eight defect structures with PBEsol, and then, with r²SCAN, the best at each charge that the defect held. A relaxation stops, often at its first step in the second functional, once it is predicted to gain under 4 meV more in the first or 8 meV in the second, and that gain is counted. One that runs out of steps may have up to 50 meV left. The size correction (after Kumagai and Oba) uses a static permittivity of 8.1 to 11.0 by axis.", "The remaining notes are on the crystal's structure and ground state.", "r²SCAN puts Cu's and Ag's filled d levels too high, so such a compound's gap is typically 0.8 to 1.5 eV too narrow, and can close."], "caution": "Some of these results are doubtful; see the notes after them.", "values": {"host_band_gap_eV": 2.8, "stable_charges": [2, 1, 0], "further_charges_may_be_stable": true, "transition_levels": [{"charges": "+2/+1", "above_valence_band_eV": 2.08, "below_conduction_band_eV": 0.72}, {"charges": "+1/0", "above_valence_band_eV": null, "below_conduction_band_eV": null}], "formation_energy_with_fermi_level_at_valence_band_top_eV": {"+2": 2.69, "+1": 4.77, "0": 7.3}, "formation_energy_with_fermi_level_in_mid_gap_eV": 5.49, "growth_for_these_energies": {"chemical_potentials_from_elements_at_0_K_eV": {"Sm": -8.41, "Ag": 0.0}, "in_equilibrium_with": ["elemental Ag", "solid Al₂O₃ from the Materials Project", "solid SmAlO₃ from the Materials Project"]}, "unpaired_electrons_outside_4f_shells": {"+2": 0, "+1": 1, "0": 0}, "capture_of_a_carrier": {"charge_before": 1, "captures": "hole", "zero_phonon_line_eV": 2.08, "relaxation_energy_eV": 0.22, "mean_phonon_energy_meV": null, "huang_rhys_factor": null, "classical_barrier_to_nonradiative_capture_eV": null, "emission_peak_if_radiative_eV": 1.86, "emission_width_at_300_K_eV": 0.25}}, "structure": {"cell": {"a": 2.88, "c": 18.39}, "sites": [["Ag", "3a", 0, 0, 0], ["Al", "3b", 0, 0, 0.5], ["O", "6c", 0, 0, 0.1148]], "relaxed_in": "r²SCAN", "starting_structure": "a calculated one from the Materials Cloud three-dimensional crystals database, as copied in the data set Massive Atomic Diversity"}, "ground_state": {"method": "r²SCAN", "program": "our DFT code", "energy_above_hull_meV_per_atom": 0, "magnetic_order": "none"}, "notes_on_the_results": {"notes": ["Aligned by the mean electrostatic potential, HSE06's valence-band top lies 0.72 eV below r²SCAN's, and its conduction-band bottom 0.23 eV above r²SCAN's, whose gap is 1.86 eV with the supercell's settings. Unless it is said below, a deep level stays put while those edges move, so its depth changes by that edge's shift.", "It isn't clear whether one of its orbitals shifts with a band edge from r²SCAN to HSE06, which leaves its donor level and its acceptor level unsettled.", "At a charge of +2, it has 2 O at 2.17 Å, where Ag had 2 O at 2.11 Å. At a charge of +1, with one unpaired electron and 52% of the atoms' spin on one Sm and six Ag, it has 2 O at 2.21 Å, where Ag had 2 O at 2.11 Å. At a charge of 0, it has 2 O at 2.22 Å, where Ag had 2 O at 2.11 Å.", "By these energies the crystal can't form from O₂ at 1000 K and 1 bar (−1.10 eV for O), so the growth that needs the least of that gas is taken, whether or not it is the best.", "At a charge of +1 the defect can capture a hole from the valence-band top, which frees 2.08 eV. The atoms then move, by 0.9 amu^½ Å in mass-weighted distance, and give 0.22 eV to phonons, so the emission peaks at 1.86 eV. Of that relaxation, 0.14 eV is the correction for the cell's size, mostly for the ions' polarisation beyond it. The motion and its forces are only those within the cell. They relax too little within the cell for the phonons' energy to be told from noise, but by a classical estimate the band is 0.25 eV wide at half its height at 300 K. As it came, that energy is 69 meV, for a Huang–Rhys factor of 3.2, which is only for information. The two states' parabolas cross 4.0 eV up, which is the classical barrier to capture without light. Any error in HSE06's gap passes into these energies. This isn't the light of a transition within Sm's own d or f shells, which wasn't calculated. With so little relaxation the barrier can't be told from noise either. In our tests in GaN, this method's emission peaks were 0.15 to 0.9 eV too low.", "The 4f electrons of Sm are held in the core, so any band edge, level or trapping that they would bring is left out. No run was made at a negative charge, since the search stops where PBEsol shows no level of the defect's own for more electrons, so such a state isn't ruled out.", "These numbers aren't settled, and are only for information. Counted from the valence-band top, the runs put the level (+1/0) at 2.53 eV.", "Only the nearest neighbours are listed, so longer bonds may be left out. HSE06 often makes so wide a gap too narrow, by a few tenths of an eV or, in the widest, by over 2 eV, so levels may lie further from one edge or both than is given, and one just inside the true gap may be missed. The edges' error also passes into the formation energies of charged states, and of those with a shallow or localised carrier."]}, "run_times": {"this_property": ["Our DFT code, r²SCAN single point (4 atoms, 256 k-points): 3 s on 4 vCPUs (AMD EPYC).", "Our DFT code, HSE06 single point with band energies (4 atoms, 256 k-points, bands at 2 k-points): 15 s on 16 vCPUs (AMD EPYC).", "Our DFT code, r²SCAN single point with band energies (4 atoms, 400 k-points, bands at 4 k-points): 5 s on 4 vCPUs (AMD EPYC).", "Our DFT code, r²SCAN DFPT Γ-point phonons, permittivity and Born charges with their ground state (4 atoms, 256 k-points, 256-point k-mesh for the density and further k-points of its own for the field's response): 12 s on 4 vCPUs (AMD EPYC).", "pydefect, finite-size charge corrections, 7 runs: 2 to 3 s each on 4 vCPUs, summing to 17 s.", "Its runs, timed or not, include those on the perfect crystal, and any on an element, but not those behind its hull of competing phases."]}}